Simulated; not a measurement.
{"formula": "Cs3Na2CuF9", "space_group": "P-3m1", "property": "Bader charges", "method": {"name": "r²SCAN, with Bader's analysis of the density", "program": "our DFT code", "known_error": "In our tests on over 100 crystals, our DFT code's and VASP's mean charges of an element differed by 0.01 e in the median, and by about 0.3 e at most, in perchlorates, where our DFT code's match a calculation with all the electrons."}, "notes": ["Sites are numbered by element in the order of the structure's list, and are given only where an element's atoms differ by 0.05 e or more.", "A Bader charge is not an oxidation state: in a salt it's usually smaller, and in an alloy it also counts how the atoms share the space.", "Our own script averages the atoms' charges, and gives any maximum of the density on a bond between two like atoms of a non-metal or metalloid to those atoms.", "Electrons between the atoms, as in an electride, count as an atom's unless the density has a maximum there.", "The remaining notes are on the crystal's structure and ground state.", "Without a U, r²SCAN can turn an insulating oxide or halide with moments into a metal.", "r²SCAN can give a metal moments that are too large, or that the real one lacks, and can choose the wrong order."], "caution": "The crystal's structure or ground state is in some doubt; see the notes after the results.", "values": {"mean_charges_e": {"Cs": 0.92, "Na": 0.91, "Cu": 1.76, "F": -0.7}, "charges_of_unlike_sites_e": {"F1": -0.67, "F2": -0.72}, "mean_basin_volumes_Å3": {"Cs": 31.0, "Na": 8.3, "Cu": 6.9, "F": 14.9}}, "structure": {"cell": {"a": 6.136, "c": 7.685}, "sites": [["Cs", "1a", 0, 0, 0], ["Cs", "2d", "1/3", "2/3", 0.3244], ["Na", "2d", "1/3", "2/3", 0.8142], ["Cu", "1b", 0, 0, 0.5], ["F", "3e", 0.5, 0, 0], ["F", "6i", 0.146, 0.854, 0.6415]], "relaxed_in": "r²SCAN", "starting_structure": "a calculated one from the Alexandria database"}, "ground_state": {"method": "r²SCAN", "program": "our DFT code", "energy_above_hull_meV_per_atom": 28, "magnetic_order": "ferromagnetic"}, "notes_on_the_results": {"notes": ["The remaining notes are on the crystal's structure and ground state.", "A distortion to a lower symmetry strains the crystal by up to 0.3% and shifts atoms by up to 0.09 Å, which is averaged out in the structure that is given.", "The ground state's Fermi level lies about 0.2 eV below a gap of about 1.8 eV, with 2 holes between them for every 30 atoms."]}, "run_times": {"this_property": ["Our DFT code, r²SCAN single point with Bader charges (60 atoms, 100 k-points, spin-polarised): 14 min on 16 vCPUs (Intel Xeon)."]}}